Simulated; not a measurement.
{"formula": "CdSiN2", "space_group": "Pna2_1", "property": "surface energy and band edges", "of": {"face": "(1 0 0)", "termination": "N, with CdSi at 0.30 Å beneath it as cut"}, "method": {"name": "r²SCAN on a slab, with HSE06 for the band edges that are marked so", "program": "dft", "known_error": "In our tests on ten faces, ionisation energies were on average 0.4 eV off in HSE06 and 0.8 in r²SCAN, and up to 1.1 and 1.7 too low (MgO), and seven faces' affinities 0.3 and 0.4 eV off on average, and up to 0.9 and 1.2; the surface energy is untested."}, "notes": ["The band edges are the crystal's own, and leave out the face's states in the gap.", "The cut breaks 5.7 Cd–N (2.28 Å) and 5.7 Si–N (1.76 Å) bonds per nm², for the two new faces together.", "The slab is bare and stoichiometric. A learned potential (PET-OMat) chose its cut and starting positions, from which r²SCAN relaxed it, with its middle held. A reconstruction may have been missed.", "The remaining notes are on the crystal's structure and ground state.", "The gap in r²SCAN is typically 20 to 30% too narrow, by our tests."], "caution": "The crystal's structure or ground state is in some doubt; see the notes after the results.", "structure": {"cell": {"a": 5.379, "b": 6.714, "c": 5.25}, "sites": [["Cd", "4a", 0.0756, 0.1241, 0], ["Si", "4a", 0.0628, 0.6248, 0.0036], ["N", "4a", 0.0375, 0.5801, 0.3303], ["N", "4a", 0.1244, 0.1696, 0.4274]], "relaxed_in": "r²SCAN", "starting_structure": "a calculated one from the Alexandria database", "slab": {"atoms": 48, "thickness_A": 16.1, "surface_cell": {"a": 5.25, "b": 6.71, "gamma": 90.0}}}, "values": {"surface_energy_J_per_m2": 1.73, "ionisation_energy_eV": 5.51, "electron_affinity_eV": 3.53, "ionisation_energy_hse06_eV": 5.97, "electron_affinity_hse06_eV": 3.16, "gap_at_face_eV": 1.53, "filled_surface_states_above_valence_top_eV": 0.29, "empty_surface_states_below_conduction_bottom_eV": 0.17, "tensile_surface_stress_averaged_over_directions_N_per_m": -0.2, "outer_atoms_move_out_from_slab_middle_A": {"N": -0.02}}, "ground_state": {"method": "r²SCAN", "program": "dft", "energy_above_hull_meV_per_atom": 17, "magnetic_order": "none"}, "notes_on_the_results": {"notes": ["The remaining notes are on the crystal's structure and ground state.", "Learned potentials relaxed some other structures of this formula and put them higher, and DFT didn't calculate them, so one may still be lower."]}, "run_times": {"this_property": ["The learned potential PET-OMat, first guess at the structure, which DFT may not use (16 atoms): 15 s on 4 vCPUs (Intel Xeon).", "The learned potential PET-OMat, screening and relaxations of candidate slabs, 3 runs (at most 128 atoms): from 83 s (1 face) to 13 min (13 faces) on 16 vCPUs, summing to 17 min.", "r²SCAN relaxation in a fixed cell (32 atoms, 12 k-points, cell with vacuum, 5 steps): 34 s on 4 vCPUs (AMD EPYC 9R45).", "r²SCAN single point, 4 runs: from 13 s (16 atoms, 60 k-points) to 2.8 min (16 atoms, 1,232 k-points) on 4 vCPUs (Intel Xeon), summing to 3.7 min.", "r²SCAN relaxation in a fixed cell, 5 runs (cell with vacuum): from 12 s (32 atoms, 12 k-points, 5 steps) to 42 s (80 atoms, 8 k-points, 7 steps) on 16 vCPUs (AMD EPYC), summing to 1.9 min.", "r²SCAN single point, 8 runs: from 18 s (32 atoms, 9 k-points, cell with vacuum) to 3.6 min (80 atoms, 12 k-points, cell with vacuum) on 4 vCPUs, summing to 7.6 min.", "r²SCAN single point, 6 runs: from 13 s (48 atoms, 12 k-points, cell with vacuum) to 11 min (160 atoms, 42 k-points, cell with vacuum) on 16 vCPUs (AMD EPYC), summing to 15 min.", "r²SCAN single point (80 atoms, 77 k-points, cell with vacuum): 10 s on one H100 GPU.", "r²SCAN single point with band energies, 3 runs (cell with vacuum): from 45 s (48 atoms, 12 k-points, bands at 29 k-points) to 1.9 min (80 atoms, 12 k-points, bands at 22 k-points) on 16 vCPUs (AMD EPYC), summing to 3.5 min.", "r²SCAN single point with band energies, 2 runs (16 atoms, bands at 1 k-point): 6 s (54 k-points) and 6 s (32 k-points) on 4 vCPUs.", "HSE06 single point with band energies (16 atoms, 54 k-points, bands at 1 k-point): 28 s on 16 vCPUs (AMD EPYC).", "HSE06 single point, 3 runs (cell with vacuum): from 30 s (32 atoms, 6 k-points) to 67 s (48 atoms, 6 k-points) on 16 vCPUs (AMD EPYC), summing to 2.1 min.", "Together these used 11 vCPU-hours and 10 s of an H100.", "These runs were for 5 cuts of its faces together."]}}